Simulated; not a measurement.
{"formula": "SrMgPtAg", "space_group": "R3m", "property": "optical response and colour of a metal", "method": {"name": "r²SCAN", "program": "dft", "known_error": "In our tests on 21 metals, its reflectance near 633 nm missed the measured one by 4 percentage points in the median, but by 19 to 28 in copper, TiN and AuAl₂, and in an earlier test by 38 in VN."}, "notes": ["The spectrum is that of independent particles, without local fields or spin–orbit coupling. The free electrons' damping isn't calculated, but taken as 0.1 eV. The transitions between bands are smeared by 0.1 eV, and their lifetimes, which would smooth peaks and dips, are left out.", "A reflectance is a flat surface's at normal incidence, and the colour is that of its mirror reflection in daylight. They and ε are means over polarisations. The film is free-standing and has that mean ε, and the sunlight is AM1.5G. The sphere is far smaller than the wavelength, and a value for a range is a mean over photon energy. The dip is the lowest clear local minimum from 390 to 750 nm, and its place is only rough.", "r²SCAN puts the filled d bands of Ag too high, so any transitions from them begin too low, in a true metal by some tenths of an eV.", "The lowest plasmon is taken as the first energy at which ε₁ rises through zero with an ε₂ under 2, or under 5 if that zero is sharp. The strongest peak of energy loss can lie far higher."], "structure": {"cell": {"a": 4.597, "c": 15.813}, "sites": [["Sr", "3a", 0, 0, 0], ["Mg", "3a", 0, 0, 0.4865], ["Pt", "3a", 0, 0, 0.7989], ["Ag", "3a", 0, 0, 0.2029]], "relaxed_in": "r²SCAN", "starting_structure": "a calculated one from the Alexandria database"}, "values": {"unscreened_plasma_energy_of_free_electrons_eV": 4.67, "least_unscreened_plasma_energy_over_polarisations_eV": 3.63, "polarisation_of_plasmon_and_onset": "across c", "lowest_plasmon_eV": 6.73, "interband_onset_eV": null, "reflectance_percent": {"450 nm": 42, "550 nm": 58, "633 nm": 61, "650 nm": 62}, "permittivity_at_633_nm": {"ε1": -8.6, "ε2": 9.8}, "dip_in_reflectance": {"wavelength_nm": 450, "reflectance_percent": 42}, "interband_ε2": {"0.5 eV": 45, "0.75 eV": 32, "1 eV": 35, "1.25 eV": 28, "1.5 eV": 15, "2 eV": 9.1, "3 eV": 8.1, "5 eV": 2.8}, "plasmonic_quality_−ε1/ε2_at_633_nm": 0.88, "colour_CIELAB": {"L*": 80, "a*": 0, "b*": 14, "C*": 14}, "sunlight_absorbed_by_an_opaque_piece_percent": 37, "daylight_through_a_10_nm_film_percent": 46, "width_of_hyperbolic_range_eV": 0.0, "absorption_of_a_small_sphere_in_water_um2_per_um3": {"400 to 700 nm": 28, "700 to 1350 nm": 6.5}, "mean_interband_ε2_from_800_to_2500_nm": 30}, "ground_state": {"method": "r²SCAN", "program": "dft", "energy_above_hull_meV_per_atom": 72, "magnetic_order": "none"}, "notes_on_the_results": {"notes": ["The free electrons' plasma energy is 4.67 eV (5.1 across c and 3.6 along c). The plasmon is given for light polarised across c, where the crystal conducts best. That polarisation's ε₁ first rises through zero at 5.55 eV, but with an ε₂ of 2.1 that is too damped to count as a plasmon. With such a loss a zero counts only if its width is under a fifth of its energy, and this one's width is 2.76 eV. The lowest zero that is sharp, or has little loss, is the plasmon at 6.73 eV. By axis, the lowest plasmons are: 6.73 eV (a zero at 5.55 eV is too damped) across c and none under 8 eV (a zero at 0.84 eV is too damped) along c.", "Up to 8 eV, the mean ε₂ of the transitions between bands has local peaks of 46 at 0.5 eV and 8.2 at 3.0 eV. For light polarised across c, the ε₂ of the transitions between bands is already over 1 at 0.3 eV, the lowest energy that is looked at, so no onset is given. A clear window, in which it stays under 1 just above the plasmon, is looked for only where the plasmon lies under 5 eV.", "At 633 nm, by axis, ε is −13 + 11i across c and −0.01 + 7.9i along c. Depending on the polarisation, it reflects 73% across c and 38% along c, a contrast of 35 points.", "Between 0.5 and 5 eV, a small sphere of it in water absorbs with its most prominent peak at 4.52 eV, where its cross-section for each volume is 138 μm² per μm³ and ε is −2.6 + 2.3i for the polarisation that absorbs most. The sphere's plasmon needs ε₁ near −3.5 and a small ε₂.", "From 2.23 eV to 4.66 eV, ε₁ is negative for one polarisation and positive for another, and that is the widest of several such stretches. But to count as hyperbolic it has to be larger in size than ε₂ in both, and no such range is 0.05 eV wide. Within that stretch it comes nearest at 2.72 eV, where ε is −3.3 + 6.6i across c and 3.4 + 7.1i along c."]}, "run_times": {"this_property": ["r²SCAN single point with independent-particle optics (4 atoms, 675 k-points, 68 bands, k·p interpolation between the k-points): 46 s on 4 vCPUs (AMD EPYC)."]}}